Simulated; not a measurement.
{"formula": "Rb2Sc2PaS6", "space_group": "C2/m", "property": "magnetic ordering temperature, exchange couplings and magnons", "method": {"name": "r²SCAN+rVV10 fit to collinear orders' energies, with a classical Monte Carlo", "program": "The DFT code and UppASD 6.0.2", "known_error": "Our tests had too few crystals with such spins to give its error."}, "notes": ["These values belong to the calculated collinear order, which may well not be the real one, and another order would have others.", "The couplings are from the energies of collinear orders, with the relaxed crystal held. 10 runs were made, in cells of up to 22 atoms. The k-meshes have 30 to 45 points.", "The Curie–Weiss temperature is much rougher than an ordering temperature, and can have the wrong sign where couplings compete.", "With the same couplings, quantum spins S would have mean-field and Curie–Weiss temperatures (S + 1)/S times as large as these classical ones.", "The remaining notes are on the crystal's structure and ground state.", "Few compounds of Pa have been made, so a missing competing phase is likelier than usual.", "A partly filled 5f shell has several states in r²SCAN, and a calculation can end in one that is up to 0.1 eV per atom above the lowest, with another gap and another ranking of the magnetic orders.", "r²SCAN puts the filled 5f levels of protactinium too high and the empty ones too low, so the real gap may be much wider than r²SCAN's.", "The ground state's two gaps alone don't show whether spin–orbit coupling has inverted the bands.", "With spin–orbit coupling a gap in r²SCAN+rVV10 is usually too narrow, unless the bands are inverted, so it needn't be nearer the real one than the gap without.", "r²SCAN+rVV10 can choose the wrong magnetic order, or give one to a crystal that really has none."], "caution": "Some of these results are doubtful; see the notes after them.", "values": {"curie_temperature_K": null}, "structure": {"cell": {"a": 6.672, "b": 11.631, "c": 8.059, "beta": 105.94}, "sites": [["Rb", "4g", 0, 0.1656, 0], ["Sc", "4h", 0, 0.3334, 0.5], ["Pa", "2c", 0, 0, 0.5], ["S", "4i", 0.2853, 0, 0.315], ["S", "8j", 0.2329, 0.1729, 0.6841]], "relaxed_in": "r²SCAN+rVV10", "starting_structure": "a calculated one from the Alexandria database"}, "ground_state": {"method": "r²SCAN+rVV10", "program": "dft", "energy_above_hull_meV_per_atom": 10, "magnetic_order": "ferromagnetic", "kind_of_order_is_decided_in_this_method": false}, "notes_on_the_results": {"notes": ["Because of the f moments of Pa, none of the figures below is given as a value.", "They are fitted to E = −Σ J e·e over pairs of unit vectors, so a positive J favours parallel spins. There are 4 couplings, out to 8.9 Å, which take in those of longer bonds. Of the couplings, 2 are too small to tell from none, and taken as none. The fit misses the energies by 0.02 meV per spin, where those energies span 5.6 meV per spin. The spins are Pa 1.0 μB, by the orders' net moments. Spin–orbit coupling is left out, and the functional describes the f moments of Pa badly, so what follows may be far from the truth.", "The chief couplings in meV, each with the first atom's number of such neighbours: Pa–Pa +1.26 (2 at 6.67 Å), +1.40 (4 at 6.70 Å).", "All of one atom's couplings add up to: Pa +8.13 meV.", "In the model this order is stable against every small turn, so no spiral, canting or other order lies lower.", "In a classical Monte Carlo (UppASD) it orders at 15 K, against 31 K in mean field. In one direction its order has next to no stiffness, since its layers or chains are hardly coupled or since couplings cancel, and a lone layer or chain of such spins never quite orders. So the Monte Carlo's figure is only an estimate: the temperature at which the order spreads across the finite sample that was simulated, or across one of its layers. Whether and where the real crystal orders would depend on its anisotropy and on quantum fluctuations, which are left out. The Curie–Weiss temperature is +31 K for these classical spins.", "Magnons, by UppASD's linear spin-wave theory without anisotropy: their band is 24 meV wide, and some spins twist almost freely, at least in one direction, so no stiffness is given for the long waves.", "The remaining notes are on the crystal's structure and ground state.", "The ground state's moments on protactinium are the spins alone, without the orbital moments that spin–orbit coupling brings. The real moments on protactinium, and their order, may be quite different, or they may vanish.", "The magnetic order is undecided, since the lowest states are too close to rank with confidence."]}, "run_times": {"this_property": ["r²SCAN+rVV10 single point, 10 runs (22 atoms, spin-polarised): from 11 s (40 k-points) to 68 s (45 k-points) on 16 vCPUs, summing to 4.1 min.", "UppASD, classical Heisenberg Monte Carlo temperature scan with the model's ground state and spin waves (1 spin and 3 couplings per cell, supercells of some thousands of spins): 30 s on 16 vCPUs (Intel Xeon).", "Together these used 73 vCPU-minutes."]}}